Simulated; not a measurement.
{"property": "core-level binding energies and their shifts (XPS)", "surface": "hydroxylated β-Ga₂O₃(010), with 5.8 terminal OH and 5.8 bridging OH per nm²", "species": "What this step leaves on the surface.", "step": "First ligand exchange, on hydroxylated β-Ga₂O₃(010), with 5.8 terminal OH and 5.8 bridging OH per nm²: Hf(NEtMe)₄ binds at O–H and loses NEtMe as HNEtMe", "equation": "O–H* + Hf(NEtMe)₄ → O–Hf(NEtMe)₃* + HNEtMe", "notation": "A star marks what is bound to the surface. NEtMe is ethylmethylamido.", "molecules": ["Hf(NEtMe)₄, tetrakis(ethylmethylamido)hafnium (TEMAH)", "HNEtMe, ethylmethylamine"], "structure_from": "r²SCAN+rVV10 in our DFT code relaxed it, after a search with a learned potential. In that functional the step's energy is -2.23 eV, where a negative one is downhill. That doesn't show that the step occurs, and the product may have lower forms.", "series": ["Core levels after a step on several surfaces: Hf(NEtMe)₄ binds at X–H and loses NEtMe as HNEtMe, changing the surface", "Core levels after a step on hydroxylated β-Ga₂O₃(010), with 5.8 terminal OH and 5.8 bridging OH per nm²: HfL₄ binds at O–H and loses L as HL, changing the ligand L"], "slab": "The slab was cut from the bulk crystal, with 6 planes, of which the lowest 2 are held. Water was split on it, at places that were sought with the learned potential PET-MAD and ranked in r²SCAN+rVV10. Its back has the same ending, which is held too. Here its cell has 88 O, 48 Ga, 55 H, Hf, 9 C and 3 N in all, on 1.37 nm², which makes 0.73 of the added species per nm². The clean face is metastable, as a rearranged form of a slab of 168 atoms lies about 0.9 eV lower in r²SCAN+rVV10.", "definition": "A binding energy is the energy that takes one electron out of that atom's core shell, with the other electrons relaxed and the nuclei held, as in the main line of an X-ray photoelectron spectrum (XPS). It counts from the clean face's vacuum level, with the substrate's own lines held where they are on the clean face, as spectra are aligned in practice. A measured spectrum counts from the sample's Fermi level, and so lies several eV lower, so it's the distances between the lines here, the substrate's included, that compare with one. A shift is this line less the other, so that a positive one is a higher binding energy. Its initial-state part is the change in the depth of the shell's Kohn–Sham level without a hole, and its final-state part is the rest, which is negative where the hole is better screened. Satellites, multiplets and vibrations are left out.", "method": "Plane-wave PAW DFT in VASP 6.6.1, in r²SCAN, HSE06 and PBEsol, all on that one structure, with a cutoff of 450 eV, real-space projectors, Gaussian smearing of 0.05 eV, the Γ point, and the Coulomb kernel cut off across the vacuum. The PAW files are O, Ga_d, H, Hf_sv_GW, C and N_GW. Each energy is the difference of two self-consistent total energies, with and without the hole (ΔSCF). The hole is spherical and has no spin, and the rest of the core is frozen. The runs have no spin. The electron leaves the slab. Our own classical correction turns the thin slab, with a hole in every cell, into a thick solid with one hole. It treats the hole as a charge in a layered dielectric (after Komsa and Pasquarello, Phys. Rev. Lett. 110, 095505, 2013), whose permittivity is the slab's own answer to a field in r²SCAN. With a hole the bands' fillings are held, with few or no empty bands, so VASP's warnings of too few bands and of their order are expected. The energy is minimised until a step gains under 3 meV, or for at most 16 steps (twice, if those still gain over 30), in PBEsol from the ground state's orbitals, and then in each other functional from the last one's. That aims at the state which grows out of the ground state, though where the hole pulls an empty level down, electrons can drift into it. Charges are Bader's, from critic2, and count the hole's own. They're only a rough guide to a shift, since a hole makes its atom's basin swell, and the border between two atoms of one element moves easily. So a species' gain of Bader electrons overstates what the hole draws from the slab, most of all where its atom is bonded to the surface. A bond here is a distance within about 0.4 Å of the sum of two covalent radii.", "scale": "The calculation gives only differences, so each functional is made to match one measured line of each element, which no shift depends on: Hf 4f7/2 at 14.2 eV from the Fermi level in hafnium (as given by the X-Ray Data Booklet), with HSE06 made to match r²SCAN on HfCl4 gas instead; N 1s at 405.52 eV in NH3 gas (as given by Jana and Herbert, 2023); C 1s at 290.84 eV in CH4 gas (as given by Wang and Chong, 2025); O 1s at 539.9 eV in H2O gas (as given by Ozaki et al., 2016); Ga 2p3/2 at 1116.4 eV from the Fermi level in gallium (as given by the X-Ray Data Booklet), with HSE06 made to match r²SCAN on GaMe3 gas instead. ", "known_errors": "Our lab check was on OH, water and small molecules on oxides, half of them on TiO₂. r²SCAN missed 14 measured shifts between two lines of one element in one sample by 0.30 eV on average, or 11% of their mean size (HSE06 by 0.31 eV and PBEsol by 0.29 eV), and by 1.1 at most, and had the right sign in 14 of the 14 of 0.2 eV or more. It missed 4 distances between lines of unlike elements by 0.34 eV on average, or 0.16% (HSE06 by 0.26 eV and PBEsol by 0.53 eV), and by 0.5 at most. That met our own marks. It had no case like this one, with such a species on this sort of substrate, so these values' errors may be larger. A transition metal's own line in a compound is less sure: r²SCAN missed 6 measured shifts of Ti, Cr, Fe and Co between gases by 0.45 eV on average, or 18% (HSE06 by 0.30 eV). The scale of Hf and Ga is set in a metallic crystal, and carries over to other materials less well. On such scales r²SCAN's binding energies of gases were off from measurements by -0.1 to +0.1 eV for Sn, -1.2 to -0.3 eV for Ti, -1.1 to -0.3 eV for Cr, +0.3 to +0.4 eV for Fe and +0.2 to +0.9 eV for Co (at most 0.3%), and no other element was tested. A distance between such a line and another element's has that error too, and shifts between like compounds should be surer. On the molecules by which we chose the PAW files, r²SCAN's shifts differed on average from those of all-electron PySCF, whose whole core relaxes, by 0.04 eV for Hf (2%; 3 molecules; 0.25 eV in the final-state part alone), 0.04 eV for N (1%; 8 molecules; 0.02 eV in the final-state part alone), 0.05 eV for C (1%; 10 molecules; 0.03 eV in the final-state part alone), 0.03 eV for O (2%; 8 molecules; 0.05 eV in the final-state part alone) and 0.04 eV for Ga (2%; 4 molecules; 0.29 eV in the final-state part alone). In tests on a few insulators and semiconductors, a line moved by 0.03 eV on average and 0.16 at most with the holes twice as far apart, at the same coverage (21 holes, in PBEsol); by 0.03 eV on average and 0.10 at most with a thicker slab (9 holes, in PBEsol); by 0.01 eV on average and 0.08 at most with a finer k-mesh (15 holes, in PBEsol); by 0.03 eV on average and 0.13 at most with a cutoff of 600 eV and exact projectors (9 holes, in r²SCAN). Between our thin slabs of one compound, the distance of the substrate's own lines from each other varies by up to about 0.4 eV (0.7 in SrTiO₃). No shift of a surface species from a free molecule was checked against measurements, and such a one also has the error of the face's vacuum level. The lines are for this coverage, and include the field of the species in the other cells. In three PBEsol tests outside metals, a quarter of the coverage moved a line by 0.14 to 0.37 eV, or 14 to 27% of the species' change to the vacuum level. A line also depends on its structure: bonds 0.02 Å shorter moved one molecule's Hf 4f by 0.22 eV.", "substrate": {"about": "Its own lines are of a hole on one atom near the clean slab's middle, which is only 6 Å under its outermost atoms, moved by their initial-state shifts to the mean of that element's atoms there.", "binding_energy_eV": {"Ga 2p3/2": {"r²SCAN": 1122.49, "HSE06": 1122.66, "PBEsol": 1122.23}, "O 1s": {"r²SCAN": 535.74, "HSE06": 535.76, "PBEsol": 535.77}}, "standard_deviation_of_those_atoms'_levels_in_r²SCAN_eV": {"Ga": 0.1, "O": 0.19}, "electronic_permittivity_in_the_slab's_middle_in_r²SCAN": 3.8, "change_of_the_vacuum_level_from_the_clean_face's_in_r²SCAN_eV": 0.11}, "lines": [{"line": "Hf 4f7/2", "atom": "Hf1", "which_is": "Hf in C9H24HfN3, bonded to 3 N, and to 3 O of the surface", "atoms_like_it_with_itself": 1, "bond_lengths_ang": {"N": [2.06, 2.08, 2.08], "surface O": [2.26, 2.29, 2.3]}, "height_over_the_clean_face's_outermost_heavy_atom_ang": 0.6, "binding_energy_eV": {"r²SCAN": 20.01, "HSE06": 20.03, "PBEsol": 19.65}, "shifts": [{"from": "free Hf(NEtMe)4's Hf bonded to 4 N", "eV": {"r²SCAN": -0.12, "HSE06": -0.09, "PBEsol": -0.21}, "initial-state_part_in_r²SCAN_eV": 0.64, "final-state_part_in_r²SCAN_eV": -0.76}], "in_r²SCAN": {"bader_charge_without_and_with_the_hole_e": [2.48, 2.5], "species'_gain_of_bader_electrons_with_the_hole": 0.23, "correction_for_the_hole's_images_already_included_eV": 2.78}}, {"line": "N 1s", "atom": "N2", "which_is": "N in C9H24HfN3, bonded to 2 C and Hf", "atoms_like_it_with_itself": 3, "bond_lengths_ang": {"C": [1.45, 1.46], "Hf": [2.08]}, "height_over_the_clean_face's_outermost_heavy_atom_ang": 1.3, "binding_energy_eV": {"r²SCAN": 401.77, "HSE06": 401.81, "PBEsol": 401.92}, "shifts": [{"from": "free Hf(NEtMe)4's N bonded to 2 C and Hf", "eV": {"r²SCAN": -0.99, "HSE06": -1.0, "PBEsol": -1.02}, "initial-state_part_in_r²SCAN_eV": -0.19, "final-state_part_in_r²SCAN_eV": -0.8}], "in_r²SCAN": {"bader_charge_without_and_with_the_hole_e": [-1.29, -1.19], "species'_gain_of_bader_electrons_with_the_hole": 0.13, "range_of_the_like_atoms'_initial-state_shifts_from_this_one_eV": [-0.07, 0.07], "correction_for_the_hole's_images_already_included_eV": 2.8}}, {"line": "C 1s", "atom": "C3", "which_is": "C in C9H24HfN3, bonded to 2 H, N and C", "atoms_like_it_with_itself": 3, "bond_lengths_ang": {"H": [1.09, 1.1], "N": [1.46], "C": [1.53]}, "height_over_the_clean_face's_outermost_heavy_atom_ang": 1.1, "binding_energy_eV": {"r²SCAN": 289.84, "HSE06": 289.89, "PBEsol": 289.82}, "shifts": [{"from": "free Hf(NEtMe)4's C bonded to 2 H, N and C", "eV": {"r²SCAN": -0.98, "HSE06": -0.97, "PBEsol": -1.01}, "initial-state_part_in_r²SCAN_eV": 0.06, "final-state_part_in_r²SCAN_eV": -1.04}], "in_r²SCAN": {"bader_charge_without_and_with_the_hole_e": [0.41, -0.73], "species'_gain_of_bader_electrons_with_the_hole": 0.1, "range_of_the_like_atoms'_initial-state_shifts_from_this_one_eV": [-0.12, 0.25], "correction_for_the_hole's_images_already_included_eV": 2.77}}, {"line": "C 1s", "atom": "C4", "which_is": "C in C9H24HfN3, bonded to 3 H and N", "atoms_like_it_with_itself": 3, "bond_lengths_ang": {"H": [1.09, 1.1, 1.1], "N": [1.45]}, "height_over_the_clean_face's_outermost_heavy_atom_ang": 3.4, "binding_energy_eV": {"r²SCAN": 289.78, "HSE06": 289.79, "PBEsol": 289.75}, "shifts": [{"from": "free Hf(NEtMe)4's C bonded to 3 H and N (the mean of 4 such atoms, at 290.79 eV in r²SCAN, which lie from 290.73 to 290.92)", "eV": {"r²SCAN": -1.01, "HSE06": -1.02, "PBEsol": -1.01}, "initial-state_part_in_r²SCAN_eV": -0.35, "final-state_part_in_r²SCAN_eV": -0.66}], "in_r²SCAN": {"bader_charge_without_and_with_the_hole_e": [0.41, -0.79], "species'_gain_of_bader_electrons_with_the_hole": 0.11, "range_of_the_like_atoms'_initial-state_shifts_from_this_one_eV": [-0.03, 0.24], "correction_for_the_hole's_images_already_included_eV": 3.01}}, {"line": "C 1s", "atom": "C5", "which_is": "C in C9H24HfN3, bonded to 3 H and C", "atoms_like_it_with_itself": 3, "bond_lengths_ang": {"H": [1.09, 1.09, 1.09], "C": [1.53]}, "height_over_the_clean_face's_outermost_heavy_atom_ang": 2.3, "binding_energy_eV": {"r²SCAN": 289.31, "HSE06": 289.34, "PBEsol": 289.3}, "shifts": [{"from": "free Hf(NEtMe)4's C bonded to 3 H and C", "eV": {"r²SCAN": -0.8, "HSE06": -0.78, "PBEsol": -0.8}, "initial-state_part_in_r²SCAN_eV": 0.0, "final-state_part_in_r²SCAN_eV": -0.8}], "in_r²SCAN": {"bader_charge_without_and_with_the_hole_e": [0.05, -1.08], "species'_gain_of_bader_electrons_with_the_hole": 0.07, "range_of_the_like_atoms'_initial-state_shifts_from_this_one_eV": [-0.01, 0.28], "correction_for_the_hole's_images_already_included_eV": 2.9}}, {"line": "O 1s", "atom": "O6", "which_is": "surface O bonded to H and Ga, and to Hf of the species", "atoms_like_it_with_itself": 2, "bond_lengths_ang": {"H": [0.96], "Ga": [1.85], "species Hf": [2.3]}, "height_over_the_clean_face's_outermost_heavy_atom_ang": -0.3, "binding_energy_eV": {"r²SCAN": 536.7, "HSE06": 536.7, "PBEsol": 536.65}, "shifts": [{"from": "the substrate's own line", "eV": {"r²SCAN": 0.96, "HSE06": 0.95, "PBEsol": 0.88}, "initial-state_part_in_r²SCAN_eV": 0.15, "final-state_part_in_r²SCAN_eV": 0.81}], "in_r²SCAN": {"bader_charge_without_and_with_the_hole_e": [-1.29, null], "range_of_the_like_atoms'_initial-state_shifts_from_this_one_eV": [0.0, 0.26], "correction_for_the_hole's_images_already_included_eV": 2.62}}, {"line": "O 1s", "atom": "O7", "which_is": "surface O bonded to 2 Ga, and to Hf of the species", "atoms_like_it_with_itself": 1, "bond_lengths_ang": {"Ga": [1.84, 1.91], "species Hf": [2.26]}, "height_over_the_clean_face's_outermost_heavy_atom_ang": -1.6, "binding_energy_eV": {"r²SCAN": 535.29, "HSE06": 535.3, "PBEsol": 535.33}, "shifts": [{"from": "the substrate's own line", "eV": {"r²SCAN": -0.45, "HSE06": -0.45, "PBEsol": -0.44}, "initial-state_part_in_r²SCAN_eV": -0.34, "final-state_part_in_r²SCAN_eV": -0.11}], "in_r²SCAN": {"bader_charge_without_and_with_the_hole_e": [-1.3, -0.78], "correction_for_the_hole's_images_already_included_eV": 2.53}}], "agreement_of_the_functionals": {"shifts_whose_sign_they_agree_on": 6, "shifts_whose_sign_they_disagree_on": 0, "other_shifts_within_0.1_eV_of_zero_in_one_or_more": 1, "their_mean_span": "0.05 eV, or 6% of the shifts' mean size"}, "clean_face's_top_atoms'_binding_energies_in_r²SCAN_eV": ["O bonded to H and Ga, 0.2 Å deep: 536.30", "O bonded to H and Ga, 0.6 Å deep: 536.90", "O bonded to H and 2 Ga, 1.7 Å deep: 536.92", "O bonded to 3 Ga, 1.9 Å deep: 535.66", "O bonded to 4 Ga, 3.3 Å deep: 535.92"], "structure": {"about": "In Å, with z along the outward normal. The atoms with lines are numbered, and the rest of the species and the slab's nearest atoms follow.", "cell_ang": [[11.595, 0.0, 0.0], [-2.913, 11.854, 0.0], [0.0, 0.0, 26.0]], "atoms": ["Hf1 0.00 0.00 0.00", "N2 1.53 1.21 0.73", "C3 1.65 2.64 0.51", "C4 -1.03 0.41 2.85", "C5 -3.74 -0.70 1.75", "O6 -1.56 -1.45 -0.87", "O7 0.36 0.23 -2.22", "C 0.84 3.49 1.49", "C 2.47 0.82 1.78", "H -0.23 3.28 1.39", "H 1.11 3.25 2.52", "H 1.00 4.55 1.33", "H 2.70 2.95 0.58", "H 1.34 2.91 -0.51", "H 2.26 -0.19 2.11", "H 3.51 0.88 1.43", "H 2.39 1.47 2.66", "C 3.02 -2.78 1.52", "C 2.18 -2.17 0.40", "N 0.84 -1.74 0.76", "C 0.07 -2.79 1.40", "H 2.60 -3.74 1.84", "H 3.09 -2.13 2.40", "H 4.03 -3.00 1.17", "H 2.70 -1.27 0.02", "H 2.17 -2.91 -0.41", "H -0.92 -2.40 1.67", "H 0.53 -3.15 2.32", "H -0.07 -3.68 0.75", "C -2.85 0.44 1.26", "N -1.42 0.23 1.46", "H -4.79 -0.45 1.58", "H -3.61 -0.88 2.82", "H -3.51 -1.62 1.22", "H -3.16 1.38 1.76", "H -3.05 0.58 0.19", "H -1.52 -0.31 3.52", "H -1.29 1.42 3.22", "H 0.04 0.28 2.96", "H -1.64 -2.21 -0.28", "Ga 0.40 -0.77 -3.76", "Ga -2.35 -1.68 -2.53", "Ga 0.07 2.09 -2.53", "H 0.93 -3.87 -1.55", "H 4.35 2.57 -0.60", "H 4.68 -1.71 -0.31", "H -2.21 0.71 -1.74", "H 0.90 6.02 -0.36", "H -1.34 2.55 -0.43", "O -1.01 1.82 -0.96", "H 2.53 4.58 -1.56", "O 3.13 -3.56 -2.44", "O 0.35 3.96 -2.45", "O -2.68 0.24 -2.46", "O 4.94 -1.68 -1.24", "H 0.99 -5.82 -0.30", "O -1.02 -5.69 -0.76", "Ga 3.53 -1.72 -2.52", "O 0.40 -3.69 -2.34", "O 1.79 6.14 -0.75", "H 3.69 0.69 -1.65", "O 3.07 4.20 -2.29", "O 3.19 0.17 -2.35"]}, "run_times": ["the ground state of a slab in VASP, in PBEsol and then r²SCAN and then HSE06, with its answer to a field (204 atoms): 6,178 s on 16 vCPUs (AMD EPYC).", "a core hole of a slab in VASP, in PBEsol and then r²SCAN and then HSE06, 7 runs (204 atoms): 2,761 to 9,045 s each on 16 vCPUs (AMD EPYC, Intel Xeon)."]}